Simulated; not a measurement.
{"formula": "In3AlAs4", "space_group": "P-43m", "property": "lattice thermal conductivity", "of": {"temperature_K": 300}, "method": {"name": "the phonons' Boltzmann equation with three-phonon, four-phonon and isotope scattering, and wave-like tunnelling between branches, on forces from r²SCAN+rVV10", "program": "The DFT code, phono3py 4.13 and FourPhonon 1.3, with our own scripts for the force constants", "known_error": "In our test of r²SCAN near 300 K on 44 crystals that are bonded in three dimensions, it lay typically 13% above single crystals' measured values and 50% above polycrystals', and one in ten was off by a factor of 2."}, "notes": ["The conductivity is the ordered model's. Scattering by disorder is left out, so the disordered alloy's may be several times lower, above all where it mixes unlike masses.", "The conductivity is a mean over directions, for the perfect lattice as it is at 0 K, whether or not that survives to this temperature.", "The force constants were fitted to the forces in 78 randomly displaced supercells, with Born charges found by perturbation theory with r²SCAN.", "The strongest bonds set the cubic forces' share, which says little of a loosely held atom.", "The carriers' medians are weighted by the heat that each mode carries, and that of the free path needn't be the product of the other two. These medians follow whichever modes still carry the heat, so more scattering can raise them.", "Branches are counted from the lowest at each wavevector.", "The phonons' mesh has 1,331 wavevectors, and a listed mode's share of the heat is that of all its equivalent wavevectors together. The modes nearest Γ also stand for the longer waves that the mesh misses, so their shares, and those of the lowest frequencies, depend on the mesh.", "Tunnelling between branches is in the conductivity, and is left out of the shares of the heat and of the medians. Tunnelling isn't calculated again for any figure in grains, with one isotope or without four-phonon scattering.", "The grains' walls are taken to scatter every phonon.", "Wavevectors q are in the reciprocal axes of the conventional cell."], "caution": "The crystal's structure or ground state is in some doubt; see the notes after the results.", "structure": {"cell": {"a": 5.972}, "sites": [["In", "3c", 0, 0.5, 0.5], ["Al", "1a", 0, 0, 0], ["As", "4e", 0.2391, 0.2391, 0.2391]], "relaxed_in": "r²SCAN+rVV10", "starting_structure": "an ordered model of a disordered alloy, made by putting other elements into a structure from the Materials Project or the Crystallography Open Database and relaxing it with the learned potential PET-OMat"}, "values": {"conductivity_W_per_m_K": 17, "isotopically_pure_conductivity_W_per_m_K": 17, "conductivity_in_100_nm_grains_W_per_m_K": 6.4, "lattice_thermal_diffusivity_mm2_per_s": 12, "isochoric_heat_capacity_MJ_per_m3_K": 1.45, "heat_carriers": {"median_free_path_nm": 260, "median_speed_km_per_s": 2.2, "median_lifetime_ps": 110, "percent_of_heat_capacity_that_carries_half_the_heat": 1.1}, "frequency_below_which_heat_is_carried_cm-1": {"50%": 39, "90%": 84}, "percent_of_heat_by_frequency_cm-1": {"0 to 20": 11, "20 to 40": 40, "40 to 60": 26, "60 to 80": 11, "80 to 100": 5, "100 to 120": 2, "over 120": 5}, "percent_of_heat_by_branch": {"1": 27, "2": 26, "3": 22, "4": 3, "5": 2, "6": 5, "7 to 24": 15}, "modes_that_carry_the_most_heat": [{"branch": 3, "at": "q = (1/11, 1/11, 0)", "equivalent_wavevectors": 12, "frequency_cm-1": 33, "speed_km_per_s": 4.4, "lifetime_ps": 200, "percent_of_heat": 6.3}, {"branch": 3, "at": "q = (1/11, 0, 0)", "equivalent_wavevectors": 6, "frequency_cm-1": 21, "speed_km_per_s": 4.2, "lifetime_ps": 370, "percent_of_heat": 6.2}, {"branch": 1, "at": "q = (2/11, 1/11, 0)", "equivalent_wavevectors": 24, "frequency_cm-1": 24, "speed_km_per_s": 2.4, "lifetime_ps": 240, "percent_of_heat": 3.6}, {"branch": 1, "at": "q = (1/11, 0, 0)", "equivalent_wavevectors": 6, "frequency_cm-1": 14, "speed_km_per_s": 2.6, "lifetime_ps": 510, "percent_of_heat": 3.4}, {"branch": 2, "at": "q = (1/11, 0, 0)", "equivalent_wavevectors": 6, "frequency_cm-1": 14, "speed_km_per_s": 2.6, "lifetime_ps": 510, "percent_of_heat": 3.4}, {"branch": 3, "at": "q = (2/11, 1/11, 0)", "equivalent_wavevectors": 24, "frequency_cm-1": 49, "speed_km_per_s": 3.9, "lifetime_ps": 86, "percent_of_heat": 3.3}, {"branch": 2, "at": "q = (1/11, 1/11, 0)", "equivalent_wavevectors": 12, "frequency_cm-1": 21, "speed_km_per_s": 2.7, "lifetime_ps": 220, "percent_of_heat": 2.6}, {"branch": 1, "at": "q = (1/11, 1/11, 0)", "equivalent_wavevectors": 12, "frequency_cm-1": 14, "speed_km_per_s": 1.9, "lifetime_ps": 420, "percent_of_heat": 2.5}], "heat_capacity_weighted_anharmonic_linewidth_percent_of_frequency": 0.63, "cubic_forces_at_classical_thermal_displacements_percent_of_harmonic": 17, "four_phonon_percent_of_heat_carrying_phonons_scattering": 15, "tunnelling_percent_of_conductivity": 1}, "ground_state": {"method": "r²SCAN+rVV10", "program": "dft", "energy_above_hull_meV_per_atom": 8, "magnetic_order": "none"}, "notes_on_the_results": {"notes": ["The conductivity would be 19% higher without four-phonon scattering, and 1% lower in the relaxation-time approximation.", "Our own correction for the longest sound waves, which phono3py's mesh samples poorly, gives 11% of the conductivity.", "A separate calculation of its harmonic spectrum, by frozen waves, found no imaginary mode at its own wavevectors.", "The remaining notes are on the crystal's structure and ground state.", "At its size, the gap in r²SCAN+rVV10 is typically 20 to 40% too narrow, by our tests, and can be under half the real one."]}, "run_times": {"this_property": ["Drawing of randomly displaced supercells: 1 s on 4 vCPUs (AMD EPYC).", "r²SCAN+rVV10 single point, 56 runs: from 7 s (32 atoms, 2×2×2 k-mesh) to 61 s (40 atoms, 2×2×2 k-mesh) on 16 vCPUs, summing to 13 min.", "r²SCAN+rVV10 single point, 26 runs: from 18 s (24 atoms, 2×2×2 k-mesh) to 31 s (40 atoms, 4 k-points) on 4 vCPUs (AMD EPYC), summing to 10 min.", "r²SCAN DFPT permittivity and Born charges with their ground state (8 atoms, 256 k-points, 256-point k-mesh for the density and further k-points of its own for the field's response): 22 s on 16 vCPUs (AMD EPYC).", "phono3py and FourPhonon, phonon Boltzmann transport with three-phonon scattering and randomly sampled four-phonon processes, after a fit of force constants to given forces (8 atoms, 1,331 three-phonon q-points): 70 s on 16 vCPUs (Intel Xeon).", "Together these used 4.5 vCPU-hours."]}}